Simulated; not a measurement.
{"formula": "CaPd4In2Sn", "space_group": "R-3m", "property": "band gap", "method": {"name": "HSE06, without phonons or spin–orbit coupling", "program": "dft", "known_error": "In our tests HSE06 closed several narrow gaps, of up to 0.3 eV, and an optical one of 0.75 eV. A zero can also be false where the real crystal has a lower symmetry."}, "structure": {"cell": {"a": 4.722, "c": 22.915}, "sites": [["Ca", "3a", 0, 0, 0], ["Pd", "6c", 0, 0, 0.1319], ["Pd", "6c", 0, 0, 0.3835], ["In", "6c", 0, 0, 0.255], ["Sn", "3b", 0, 0, 0.5]], "relaxed_in": "r²SCAN", "starting_structure": "a calculated one from the Alexandria database"}, "values": {"band_gap_eV": 0.0, "band_gap_with_spin_orbit_eV": null}, "ground_state": {"method": "r²SCAN", "program": "dft", "energy_above_hull_meV_per_atom": 75, "band_gap_eV": 0.0, "band_gap_with_spin_orbit_eV": 0.0, "magnetic_order": "none"}, "notes_on_the_results": {"notes": ["HSE06 with spin–orbit coupling wasn't run, since so plain a metal would have no gap with it either."]}, "run_times": {"this_property": ["HSE06 single point with band energies (8 atoms, 108 k-points, bands at 6 k-points): 32 s on 16 vCPUs (AMD EPYC)."]}}